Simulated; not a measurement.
{"formula": "GaP", "space_group": "F-43m", "property": "a dopant's or impurity's charge states, levels and formation energy", "of": {"defect": "Br on P's site"}, "series": ["Guests on P's site in GaP (F-43m)", "Br on P's site in different crystals"], "results": {"r²SCAN": {"method": {"name": "r²SCAN supercell at one k-point, searched from several starting structures in PBEsol, corrected for its size, and set against HSE06's band edges, with the energies of the states that are stable or nearly so from a larger supercell of 128 atoms", "program": "VASP 6.6.1 for the supercells and the alignment of the band edges, and our DFT code for the host's permittivities, gap in HSE06 and competing phases, with our own scripts for the search, the relaxations and the size correction", "known_error": "As it's run here, against 16 measured levels of s and p elements on a site (12 in Si or Ge), this method was 0.09 eV off on average, or 7% of the gap (34% at worst), where guessing mid-gap is 31% off. That passed our mark. It gave no value for 2 more. The tests of the method as it's run here weren't blind: the calculation, and our rules for which values count, were refined after results on those cases had been seen, though nothing was fitted to them. Formation energies were checked only for 8 interstitial 3d metals in Si, and were 0.43 eV (16%) from measured ones on average, and mostly too low.", "formation_energies": "They are VASP's, all lowered by 0.01 eV, which is our DFT code's difference from it on single points at a charge of +2, each with its own elements. That is because VASP's PAW files here are lighter."}, "values": {"host_band_gap_in_HSE06_eV": 2.26, "stable_charges": [2, 1, 0], "transition_levels": [{"charges": "+2/+1", "above_valence_band_eV": 1.55, "below_conduction_band_eV": 0.7}, {"charges": "+1/0", "above_valence_band_eV": 1.9, "below_conduction_band_eV": 0.36}], "formation_energy_with_fermi_level_at_valence_band_top_eV": {"+2": -0.14, "+1": 1.41, "0": 3.31, "-1": 5.62, "-2": 7.88, "-3": 10.92}, "formation_energy_with_fermi_level_in_mid_gap_eV": 2.12, "growth_for_these_energies": {"favours_the_defect": "most", "chemical_potentials_from_elements_at_0_K_eV": {"Br": -1.34, "P": -1.05}, "in_equilibrium_with": ["elemental Ga", "solid Ga₃Br₅ (structure from our own calculations)"]}, "unpaired_electrons": {"+2": 0, "+1": 1, "0": 0}, "capture_of_a_carrier": {"charge_before": 1, "captures": "hole", "zero_phonon_line_eV": 1.55, "relaxation_energy_eV": 0.1, "mean_phonon_energy_meV": null, "huang_rhys_factor": null, "classical_barrier_to_nonradiative_capture_eV": null, "emission_peak_if_radiative_eV": 1.46, "emission_width_at_300_K_eV": 0.17}}, "bader_charges": {"method": "Bader's partition of r²SCAN's density in our DFT code, on VASP's structures and spins, in units of e. They are usually much smaller than formal charges.", "by_the_cell's_charge": {"+2": {"guest": -0.55, "atom_that_it_replaces": -0.92, "nearest_neighbours": [{"element": "Ga", "count": 4, "mean_charge": 0.96, "in_the_perfect_crystal": 0.92}]}, "+1": {"guest": -0.57, "atom_that_it_replaces": -0.92, "nearest_neighbours": [{"element": "Ga", "count": 4, "mean_charge": 0.9, "in_the_perfect_crystal": 0.92}]}, "0": {"guest": -0.57, "atom_that_it_replaces": -0.92, "nearest_neighbours": [{"element": "Ga", "count": 3, "mean_charge": 0.93, "in_the_perfect_crystal": 0.92}]}}}, "second_code": {"method": "Our DFT code repeated the stable states in r²SCAN as single points on VASP's structures and spins, with its own PAW files and its own energies of the elements. It then searched each for a lower electronic state, with the spin free and the atoms held. The structures, the band edges, any change in a larger supercell and any hydrogen-like estimate are taken from the first calculation, so those aren't checked.", "levels_above_valence_band": {"(+2/+1)": {"VASP_eV": 1.55, "dft_eV": 1.56, "difference_as_percent_of_the_gap": 0.4}, "(+1/0)": {"VASP_eV": 1.9, "dft_eV": 1.9, "difference_as_percent_of_the_gap": -0.3}}, "formation_energy_from_the_elements_in_mid_gap": {"VASP_eV": 1.84, "dft_eV": 1.83, "difference_as_percent": -0.5}, "search_by_charge": {"+2": "It found no state more than 0.05 eV lower.", "+1": "It found no state more than 0.05 eV lower.", "0": "It found no state more than 0.05 eV lower."}}}, "HSE06": {"method": {"name": "HSE06 supercell at one k-point, with the atoms relaxed from where r²SCAN left them after a search in PBEsol, and corrected for its size, with r²SCAN's changes of energy in a larger supercell of 128 atoms", "program": "Our DFT code, after the semilocal runs in VASP 6.6.1, with our own scripts for the search, the relaxations and the size correction", "known_error": "As it's run here, against 18 measured levels of s and p elements on a site (13 in Si or Ge), this method was 0.08 eV off on average, or 9% of the gap (36% at worst), and mostly too high, where guessing mid-gap is 32% off. That passed our mark. The tests of the method as it's run here weren't blind: the calculation, and our rules for which values count, were refined after results on those cases had been seen, though nothing was fitted to them."}, "values": {"host_band_gap_eV": 2.26, "stable_charges": [2, 1, 0], "transition_levels": [{"charges": "+2/+1", "above_valence_band_eV": 1.64, "below_conduction_band_eV": 0.62}, {"charges": "+1/0", "above_valence_band_eV": 1.96, "below_conduction_band_eV": 0.3}], "capture_of_a_carrier": {"charge_before": 1, "captures": "hole", "zero_phonon_line_eV": 1.64, "relaxation_energy_eV": 0.08, "mean_phonon_energy_meV": null, "huang_rhys_factor": null, "classical_barrier_to_nonradiative_capture_eV": null, "emission_peak_if_radiative_eV": 1.56, "emission_width_at_300_K_eV": 0.15}}}, "DD-RSH-CAM": {"method": {"name": "DD-RSH-CAM supercell at one k-point, with the atoms relaxed from where r²SCAN left them after a search in PBEsol, and corrected for its size, with r²SCAN's changes of energy in a larger supercell of 128 atoms", "program": "Our DFT code, after the semilocal runs in VASP 6.6.1, with our own scripts for the search, the relaxations and the size correction", "known_error": "As it's run here, against 16 measured levels of s and p elements on a site (13 in Si or Ge), this method was 0.10 eV off on average, or 10% of the gap (42% at worst), and mostly too high, where guessing mid-gap is 31% off. That passed our mark. It gave no value for 2 more. The tests of the method as it's run here weren't blind: the calculation, and our rules for which values count, were refined after results on those cases had been seen, though nothing was fitted to them."}, "values": {"host_band_gap_eV": 2.31, "stable_charges": [2, 1, 0], "transition_levels": [{"charges": "+2/+1", "above_valence_band_eV": 1.66, "below_conduction_band_eV": 0.65}, {"charges": "+1/0", "above_valence_band_eV": 1.99, "below_conduction_band_eV": 0.32}], "capture_of_a_carrier": {"charge_before": 1, "captures": "hole", "zero_phonon_line_eV": 1.66, "relaxation_energy_eV": 0.06, "mean_phonon_energy_meV": null, "huang_rhys_factor": null, "classical_barrier_to_nonradiative_capture_eV": null, "emission_peak_if_radiative_eV": 1.6, "emission_width_at_300_K_eV": 0.13}}}}, "agreement": "The functionals r²SCAN, HSE06 and DD-RSH-CAM agree that this defect can turn positive (a donor level), and that it is stable at a charge of +2, +1 and 0. A level counts here however deep it is, and needn't dope the crystal. Of the levels that can be compared, (+2/+1) differs most: r²SCAN, HSE06 and DD-RSH-CAM put it 69%, 73% and 72% of the way up their gaps, and differ by 4% of the gap. These results aren't independent: the hybrids start from r²SCAN's structures and spins, or from each other's, and try no other charge, and r²SCAN takes HSE06's band edges.", "formation_energy_from_the_elements_in_mid_gap": {"about": "The guest comes from its element at 0 K, and any atom that it replaces returns to its own, so no compound limits their chemical potentials. The Fermi level is in the middle of HSE06's gap, and each method has its own lowest charge there. The elements have r²SCAN's structures and magnetic orders in each method, but for weak moments and moves worth under 0.05 eV, and any change that r²SCAN found in a larger supercell is added in each. Unless it's noted otherwise, the r²SCAN and rev-vdW-DF2 values are VASP's, shifted by our DFT code's difference from it on single points in r²SCAN. The HSE06 value comes from the same code and supercells as its levels, with no dispersion forces. The rev-vdW-DF2 value comes from single points in VASP on r²SCAN's structures and spins, at each charge within 0.5 eV of the lowest in r²SCAN. HSE06's and rev-vdW-DF2's formation energies haven't been checked against measurements.", "r²SCAN": {"program": "VASP, shifted towards our DFT code", "charge": 2, "energy_eV": 1.83}, "HSE06": {"program": "our DFT code", "charge": 2, "energy_eV": 1.79, "by_charge_with_fermi_level_at_valence_band_top_eV": {"+2": -0.47, "+1": 1.16, "0": 3.13}}, "rev-vdW-DF2": {"program": "VASP, shifted towards our DFT code", "charge": 2, "energy_eV": 1.85}, "agreement": {"on_the_sign": "they agree", "spread_eV": 0.06, "spread_as_percent_of_the_mean_size": 3}}, "explaining_quantities": {"about": "These are for the first supercell, and the charges that came out stable, except those whose energy is only an estimate. Each functional relaxes from the last one's structure, and stops once it's predicted to gain under 8 meV more (16 in r²SCAN, after its first step), so distances may be a few hundredths of an Å off its own minimum, or still the last one's. One k-point can split bonds that should be equal, by as much as 6% for a soft centre in a narrow gap, and so a splitting of that size doesn't show a real distortion. A guest's move off its site may be false too. Orbitals are Kohn–Sham ones at the supercell's one k-point, which misses the band edges, and count from that functional's own valence-band top with no correction for the cell's charge, so they aren't transition levels. The nearest atoms needn't all be bonded.", "host_band_edges_on_r²SCAN's_structure_with_the_mean_potentials_aligned": {"r²SCAN": {"valence_band_top_eV": 0.0, "conduction_band_bottom_eV": 1.85}, "HSE06": {"valence_band_top_eV": -0.25, "conduction_band_bottom_eV": 2.01}}, "host_static_permittivity_in_r²SCAN_principal_values": [11.4, 11.4, 11.4], "r²SCAN": {"moments_and_shares": "within VASP's atomic spheres", "nearest_atoms_of_the_replaced_atom_Å": {"Ga": [2.36, 2.36, 2.36, 2.36]}, "by_charge": {"+2": {"nearest_atoms_Å": {"Ga": [2.67, 2.67, 2.74, 2.75]}, "guest_off_its_site_Å": 0.05, "largest_move_of_a_host_atom_Å": 0.36, "the_cell's_moment_μB": 0, "highest_filled_orbital": {"eV": -0.26, "percent_on_the_guest": 1}, "lowest_empty_orbital": {"eV": 1.73, "percent_on_the_guest": 9}}, "+1": {"nearest_atoms_Å": {"Ga": [2.65, 2.65, 2.72, 2.73]}, "guest_off_its_site_Å": 0.09, "largest_move_of_a_host_atom_Å": 0.35, "the_cell's_moment_μB": 1, "moment_on_the_guest_μB": 0.03, "highest_filled_orbital": {"eV": 1.67, "percent_on_the_guest": 10}, "lowest_empty_orbital": {"eV": 1.91, "percent_on_the_guest": 8}}, "0": {"nearest_atoms_Å": {"Ga": [2.63, 2.67, 2.68, 3.47]}, "guest_off_its_site_Å": 0.14, "largest_move_of_a_host_atom_Å": 1.25, "the_cell's_moment_μB": 0, "highest_filled_orbital": {"eV": 1.35, "percent_on_the_guest": 2}, "lowest_empty_orbital": {"eV": 2.07, "percent_on_the_guest": 11}}}}, "HSE06": {"moments_and_shares": "Hirshfeld's and Voronoi's, in our DFT code", "nearest_atoms_of_the_replaced_atom_Å": {"Ga": [2.36, 2.36, 2.36, 2.36]}, "by_charge": {"+2": {"nearest_atoms_Å": {"Ga": [2.66, 2.67, 2.74, 2.74]}, "guest_off_its_site_Å": 0.05, "largest_move_of_a_host_atom_Å": 0.35, "the_cell's_moment_μB": 0, "highest_filled_orbital": {"eV": -0.33, "percent_on_the_guest": 1}, "lowest_empty_orbital": {"eV": 2.2, "percent_on_the_guest": 8}}, "+1": {"nearest_atoms_Å": {"Ga": [2.65, 2.65, 2.72, 2.72]}, "guest_off_its_site_Å": 0.08, "largest_move_of_a_host_atom_Å": 0.34, "the_cell's_moment_μB": 1, "moment_on_the_guest_μB": 0.08, "highest_filled_orbital": {"eV": 1.88, "percent_on_the_guest": 8}, "lowest_empty_orbital": {"eV": 2.37, "percent_on_the_guest": 6}}, "0": {"nearest_atoms_Å": {"Ga": [2.62, 2.66, 2.66, 3.44]}, "guest_off_its_site_Å": 0.16, "largest_move_of_a_host_atom_Å": 1.24, "the_cell's_moment_μB": 0, "highest_filled_orbital": {"eV": 1.5, "percent_on_the_guest": 2}, "lowest_empty_orbital": {"eV": 2.5, "percent_on_the_guest": 9}}}}, "DD-RSH-CAM": {"moments_and_shares": "Hirshfeld's and Voronoi's, in our DFT code", "nearest_atoms_of_the_replaced_atom_Å": {"Ga": [2.36, 2.36, 2.36, 2.36]}, "by_charge": {"+2": {"nearest_atoms_Å": {"Ga": [2.65, 2.66, 2.72, 2.73]}, "guest_off_its_site_Å": 0.05, "largest_move_of_a_host_atom_Å": 0.34, "the_cell's_moment_μB": 0, "highest_filled_orbital": {"eV": -0.32, "percent_on_the_guest": 1}, "lowest_empty_orbital": {"eV": 2.29, "percent_on_the_guest": 7}}, "+1": {"nearest_atoms_Å": {"Ga": [2.65, 2.65, 2.72, 2.72]}, "guest_off_its_site_Å": 0.08, "largest_move_of_a_host_atom_Å": 0.34, "the_cell's_moment_μB": 1, "moment_on_the_guest_μB": 0.07, "highest_filled_orbital": {"eV": 1.85, "percent_on_the_guest": 7}, "lowest_empty_orbital": {"eV": 2.44, "percent_on_the_guest": 6}}, "0": {"nearest_atoms_Å": {"Ga": [2.62, 2.65, 2.66, 3.41]}, "guest_off_its_site_Å": 0.18, "largest_move_of_a_host_atom_Å": 1.23, "the_cell's_moment_μB": 0, "highest_filled_orbital": {"eV": 1.49, "percent_on_the_guest": 2}, "lowest_empty_orbital": {"eV": 2.61, "percent_on_the_guest": 8}}}}}, "structure": {"host": {"relaxed_in": "r²SCAN", "relaxed_by": "our DFT code", "cell": {"a": 5.452}, "sites": [["Ga", "4a", 0, 0, 0], ["P", "4c", 0.25, 0.25, 0.25]], "starting_structure": "a measured one from the Crystallography Open Database"}, "defect_in_r²SCAN": {"supercell_vectors_Å": [[-8.178, 0.0, 8.178], [0.0, 8.178, 8.178], [-8.178, 8.178, 0.0]], "the_16_nearest_atoms_from_the_guest_by_charge_Å": {"+2": [["Ga", 1.55, -1.5, 1.56], ["Ga", -1.56, -1.5, -1.56], ["Ga", 1.56, 1.62, -1.57], ["Ga", -1.57, 1.63, 1.56], ["P", 2.74, -2.7, -0.02], ["P", -0.03, -2.7, 2.74], ["P", 0.02, -2.7, -2.75], ["P", -2.75, -2.7, 0.02], ["P", 2.74, 0.03, -2.75], ["P", 2.74, 0.08, 2.74], ["P", -2.75, 0.03, 2.74], ["P", -2.75, 0.08, -2.75], ["P", 2.74, 2.79, 0.03], ["P", 0.03, 2.8, 2.74], ["P", -2.75, 2.8, -0.04], ["P", -0.04, 2.79, -2.75]], "+1": [["Ga", -1.56, -1.47, -1.56], ["Ga", 1.56, -1.48, 1.56], ["Ga", 1.54, 1.62, -1.55], ["Ga", -1.55, 1.62, 1.55], ["P", 2.75, -2.66, -0.02], ["P", -2.75, -2.66, 0.02], ["P", 0.01, -2.66, -2.75], ["P", -0.02, -2.66, 2.75], ["P", -2.74, 0.08, 2.74], ["P", 2.74, 0.08, -2.75], ["P", 2.75, 0.11, 2.74], ["P", -2.75, 0.12, -2.75], ["P", 0.01, 2.83, 2.74], ["P", 2.74, 2.83, 0.01], ["P", -2.74, 2.83, -0.02], ["P", -0.02, 2.83, -2.75]], "0": [["Ga", -1.57, -1.42, -1.57], ["Ga", -1.55, 1.61, 1.46], ["Ga", 1.46, 1.6, -1.56], ["Ga", 2.01, -2.0, 2.0], ["P", 2.7, 0.15, 2.7], ["P", 2.73, -2.66, -0.13], ["P", -0.12, -2.67, 2.73], ["P", -0.03, -2.65, -2.8], ["P", -2.79, -2.65, -0.03], ["P", -2.8, 0.09, 2.69], ["P", 2.69, 0.09, -2.81], ["P", -0.02, 2.83, 2.69], ["P", 2.69, 2.83, -0.03], ["P", -2.76, 2.8, -0.1], ["P", -0.1, 2.8, -2.77], ["P", -2.8, 0.11, -2.8]]}}}, "notes": {"on all the methods": ["Charges from +2 to −4 were calculated, in a supercell of 54 atoms whose images lie 11.6 Å apart. There, at one mean-value k-point, away from Γ, VASP relaxed 89 defect structures with PBEsol, and then, with r²SCAN, the best at each charge that the defect held. A relaxation stops, often at its first step in the second functional, once it is predicted to gain under 4 meV more in the first or 8 meV in the second (16 after its first step), and that gain is counted. One that runs out of steps may have up to 50 meV left. The size correction (after Kumagai and Oba) uses a static permittivity of 11.4. Of the structures in PBEsol, 44 began from random distortions, at charges of +2, +1, 0, −1 and −2, and one of these came to no usable end. Where PBEsol left other forms near the best there, the lowest few were relaxed in r²SCAN too. Last, six in PBEsol began from the best structure of a nearby charge. That stage, with its finds carried to nearby charges, lowered the first supercell's own state by 0.05 eV at 0 and 0.23 eV at −1. Since the first supercell's size can decide between close structures, one more of them, at a charge of −2, was relaxed in r²SCAN in a larger one too. No clearly lower state came of that.", "Only the nearest neighbours are listed, so longer bonds may be left out.", "Every value leaves out spin–orbit coupling, which in r²SCAN narrows the host's gap by 0.03 eV (1%).", "The host was relaxed with its symmetry kept. On a coarser k-mesh that both codes took, VASP's gap with the supercell's PAW files differs from our DFT code's in HSE06 by +0.000 eV (+0.0%), and in DD-RSH-CAM by +0.011 eV (+0.5%).", "DD-RSH-CAM's share of exact exchange comes from the electronic permittivity in r²SCAN, and wasn't made self-consistent. Fitted to the screening in the random-phase approximation on r²SCAN's bands, its inverse range is 1.25 Å⁻¹.", "The search can still miss a lower structure. In 91 settled defects of a random sample, twelve further random starting structures at each charge that they held lowered the least energy at some Fermi level by over 0.1 eV in 11, in r²SCAN's first supercell. The median of those falls was 0.4 eV (17% of the gap), and the largest 1.9 eV. Counting unstable charges too, 27 of 424 states fell by over 0.1 eV. This record's values include no such further random structures.", "At a charge of 0 and −1, the stage with random starts replaced the search's earlier state, for a gain of under 0.5 eV. That earlier state didn't go on to any larger supercell or hybrid, where it could be the lower. ", "To scale any error here, 0.1 eV is 4.4% of this crystal's gap in HSE06. The tests and other runs of ours that the methods' notes cite mostly used earlier builds of the programs."], "on r²SCAN": ["Aligned by the mean electrostatic potential, HSE06's valence-band top lies 0.25 eV below r²SCAN's, and its conduction-band bottom 0.16 eV above r²SCAN's, whose gap is 1.85 eV with the supercell's settings. Unless it is said below, a deep level stays put while those edges move, so its depth changes by that edge's shift.", "With r²SCAN, VASP also relaxed the states that are stable or nearly so in a larger supercell, of 128 atoms whose images lie 15.4 Å apart, and corrected them likewise. That changed their energies by −0.02 eV at +2, −0.01 eV at +1, +0.03 eV at 0, +0.06 eV at −1 and +0.26 eV at −2. The results include those changes, while the structures and the relaxation that follows a capture are the first cell's. Any other charge takes the change of the nearest one that was repeated. Counting from the valence-band top, the first cell alone gave (+2/+1) at 1.55 eV; (+1/0) at 1.86 eV; (0/−2) at 2.17 eV.", "No negative state was found to be stable in the gap (though the crossing (0/−1) lies only 0.04 eV inside the conduction band).", "At a charge of +2, it has 4 Ga at 2.67 to 2.75 Å, where P had 4 Ga at 2.36 Å. At a charge of +1, with one unpaired electron and 50% of the atoms' spin on three Ga, it has 4 Ga at 2.65 to 2.73 Å, where P had 4 Ga at 2.36 Å. At a charge of 0, it has 3 Ga at 2.63 to 2.68 Å, where P had 4 Ga at 2.36 Å (of which 1 Ga is now 3.47 Å away), and one Ga atom has moved 1.2 Å away from the defect's site.", "At a charge of −2 it or the atoms near it can rearrange, but the best such structure that was found misses being stable by 0.05 eV where it comes nearest: it has 3 Ga at 2.45 to 2.58 Å and 1 P at 2.97 Å, where P had 4 Ga at 2.36 Å (of which 1 Ga is now 3.30 Å away), and lies 1.2 Å off the site, and 2 Ga atoms have moved 1.1 Å off their sites.", "At a charge of +1 the defect can capture a hole from the valence-band top, which frees 1.55 eV. The atoms then move, by 0.9 amu^½ Å in mass-weighted distance, and give 0.10 eV to phonons, so the emission peaks at 1.46 eV. Of that relaxation, 0.04 eV is the correction for the cell's size, mostly for the ions' polarisation beyond it. The motion and its forces are only those within the cell. They relax too little within the cell for the phonons' energy to be told from noise, but by a classical estimate the band is 0.17 eV wide at half its height at 300 K. As it came, that energy is 33 meV, for a Huang–Rhys factor of 2.9, which is only for information. The two states' parabolas cross 5.4 eV up, which is the classical barrier to capture without light. Any error in HSE06's gap passes into these energies. With so little relaxation the barrier can't be told from noise either. In our tests of an earlier version of this method in GaN, emission peaks were 0.15 to 0.9 eV too low, or 4 to 26% of its gap.", "With the Fermi level at the valence-band top, the formation energy is 13.80 eV at a charge of −4. By these runs that charge is never stable, and in a larger cell the defect may not keep it.", "Br₂ is taken as no richer than at 1000 K and 1 bar, and all else is at 0 K. With the Fermi level less than 0.07 eV above the valence-band top its energy is below zero, so it would form until it had pushed the Fermi level back.", "The chemical potentials rest on energies at 0 K in r²SCAN, by our DFT code, of the elements, the host and any competing phases, each relaxed within its symmetry and searched for lower magnetic states in small cells. Those phases were picked from lists of known and predicted crystals by earlier calculations and learned potentials' estimates, so one may have been missed. Unmeasured cells that seem to be only the host with a little of the guest weren't counted.", "The potentials depend on a compound of which our lists have no measured structure. If it isn't really so stable, the defect would usually cost less."], "on HSE06": ["Our DFT code then relaxed the perfect cell and seven of the defect's structures in HSE06, on the same lattice. The perfect cell's atoms hardly moved. The valence-band top is the perfect cell's highest level, moved by HSE06's step from its k-point to the true top, and the gap of 2.3 eV is HSE06's by our DFT code.", "At each structure's end our DFT code searched for a lower electronic state, with the net spin free. The atoms were held in that search, so it can miss a state that is lower only once they have moved. For the states that count it found none more than 0.03 eV lower.", "With r²SCAN, VASP also relaxed the states that are stable or nearly so in a larger supercell, of 128 atoms whose images lie 15.4 Å apart, and corrected them likewise. That changed their energies by −0.02 eV at +2, −0.01 eV at +1, +0.03 eV at 0, +0.06 eV at −1 and +0.26 eV at −2. HSE06 wasn't run in that cell, and its energies at those charges are given the same changes. Any other charge takes the change of the nearest one that was repeated.", "As the Fermi level rises through the gap, the defect's charge goes from +2 to +1, then 0. (+2/+1) lies 1.64 eV above the valence-band top and 0.62 eV below the conduction-band bottom. (+1/0) lies 1.96 eV above the valence-band top and 0.30 eV below the conduction-band bottom. No negative state was found to be stable in the gap (though the crossing (0/−2) lies only 0.01 eV inside the conduction band).", "Counting from the valence-band top, the study from r²SCAN's energies, in the same gap, has (+2/+1) at 1.55 eV; (+1/0) at 1.90 eV.", "At a charge of +2, it has 4 Ga at 2.66 to 2.74 Å, where P had 4 Ga at 2.36 Å. At a charge of +1, with one unpaired electron and 40% of the atoms' spin on three Ga and one Br, it has 4 Ga at 2.65 to 2.72 Å, where P had 4 Ga at 2.36 Å. At a charge of 0, it has 3 Ga at 2.62 to 2.66 Å, where P had 4 Ga at 2.36 Å (of which 1 Ga is now 3.44 Å away), and one Ga atom has moved 1.2 Å away from the defect's site.", "At a charge of −2 it can rearrange, but the best such structure that was found misses being stable by 0.03 eV where it comes nearest: it has 3 Ga at 2.45 to 2.58 Å and 1 P at 2.96 Å, where P had 4 Ga at 2.36 Å (of which 1 Ga is now 3.31 Å away), and lies 1.2 Å off the site, and 2 Ga atoms have moved 1.1 Å off their sites.", "The defect's own relaxation in HSE06 gained 0.00 eV at +2, 0.01 eV at +1, 0.01 eV at 0, 0.01 eV at −1, 0.01 eV at −2, 0.01 eV at −3 and 0.01 eV at −4.", "At a charge of +1 the defect can capture a hole from the valence-band top, which frees 1.64 eV. The atoms then move, by 0.8 amu^½ Å in mass-weighted distance, and give 0.08 eV to phonons, so the emission peaks at 1.56 eV. Of that relaxation, 0.04 eV is the correction for the cell's size, mostly for the ions' polarisation beyond it. The motion and its forces are only those within the cell. They relax too little within the cell for the phonons' energy to be told from noise, but by a classical estimate the band is 0.15 eV wide at half its height at 300 K. As it came, that energy is 34 meV, for a Huang–Rhys factor of 2.3, which is only for information. The two states' parabolas cross 7.8 eV up, which is the classical barrier to capture without light. Any error in HSE06's gap passes into these energies. With so little relaxation the barrier can't be told from noise either. This hybrid's light, as it's calculated here, wasn't checked against measurement."], "on DD-RSH-CAM": ["Our DFT code then relaxed the perfect cell and seven of the defect's structures in DD-RSH-CAM, on the same lattice. The perfect cell's atoms hardly moved. The valence-band top is the perfect cell's highest level, moved by DD-RSH-CAM's step from its k-point to the true top, and the gap of 2.3 eV is DD-RSH-CAM's by our DFT code. DD-RSH-CAM's share of exact exchange falls from 100% at short range to 11% at long range, which is the inverse of the crystal's electronic permittivity, and is half way between at 0.4 Å.", "At each structure's end our DFT code searched for a lower electronic state, with the net spin free. The atoms were held in that search, so it can miss a state that is lower only once they have moved. For the states that count it found none more than 0.03 eV lower.", "With r²SCAN, VASP also relaxed the states that are stable or nearly so in a larger supercell, of 128 atoms whose images lie 15.4 Å apart, and corrected them likewise. That changed their energies by −0.02 eV at +2, −0.01 eV at +1, +0.03 eV at 0, +0.06 eV at −1 and +0.26 eV at −2. DD-RSH-CAM wasn't run in that cell, and its energies at those charges are given the same changes. Any other charge takes the change of the nearest one that was repeated.", "As the Fermi level rises through the gap, the defect's charge goes from +2 to +1, then 0. (+2/+1) lies 1.66 eV above the valence-band top and 0.65 eV below the conduction-band bottom. (+1/0) lies 1.99 eV above the valence-band top and 0.32 eV below the conduction-band bottom. No negative state was found to be stable in the gap (though the crossing (0/−2) lies only 0.02 eV inside the conduction band).", "Counting from the valence-band top, the study from r²SCAN's energies, in HSE06's gap of 2.3 eV, has (+2/+1) at 1.55 eV; (+1/0) at 1.90 eV. That puts (+2/+1) 0.71 eV and (+1/0) 0.36 eV below HSE06's conduction-band bottom.", "At a charge of +2, it has 4 Ga at 2.65 to 2.73 Å, where P had 4 Ga at 2.36 Å. At a charge of +1, with one unpaired electron and 41% of the atoms' spin on four Ga and one Br, it has 4 Ga at 2.65 to 2.72 Å, where P had 4 Ga at 2.36 Å. At a charge of 0, it has 3 Ga at 2.62 to 2.66 Å, where P had 4 Ga at 2.36 Å (of which 1 Ga is now 3.41 Å away), and one Ga atom has moved 1.2 Å away from the defect's site.", "At a charge of −2 it can rearrange, but the best such structure that was found misses being stable by 0.05 eV where it comes nearest: it has 3 Ga at 2.45 to 2.58 Å and 1 P at 2.96 Å, where P had 4 Ga at 2.36 Å (of which 1 Ga is now 3.30 Å away), and lies 1.2 Å off the site, and 2 Ga atoms have moved 1.1 Å off their sites.", "The defect's own relaxation in DD-RSH-CAM gained 0.01 eV at +2, 0.01 eV at +1, 0.02 eV at 0, 0.03 eV at −1, 0.02 eV at −2, 0.02 eV at −3 and 0.02 eV at −4.", "At a charge of +1 the defect can capture a hole from the valence-band top, which frees 1.66 eV. The atoms then move, by 0.7 amu^½ Å in mass-weighted distance, and give 0.06 eV to phonons, so the emission peaks at 1.60 eV. Of that relaxation, 0.03 eV is the correction for the cell's size, mostly for the ions' polarisation beyond it. The motion and its forces are only those within the cell. They relax too little within the cell for the phonons' energy to be told from noise, but by a classical estimate the band is 0.13 eV wide at half its height at 300 K. As it came, that energy is 35 meV, for a Huang–Rhys factor of 1.8, which is only for information. The two states' parabolas cross 10.3 eV up, which is the classical barrier to capture without light. Any error in DD-RSH-CAM's gap passes into these energies. With so little relaxation the barrier can't be told from noise either. This hybrid's light, as it's calculated here, wasn't checked against measurement."]}, "run_times": ["HSE06 single point, with a search for lower states, in our DFT code, 2 runs (54 atoms): 87 to 105 s each on 8 vCPUs (AMD EPYC, Intel Xeon).", "HSE06 relaxation, with a search for lower states, in our DFT code, 8 runs (54 atoms): 44 to 713 s each on 8 vCPUs (AMD EPYC, Intel Xeon).", "HSE06 band edges of the host in our DFT code (2 atoms): 6 s on 16 vCPUs (AMD EPYC).", "DD-RSH-CAM single point, with a search for lower states, in our DFT code, 2 runs (54 atoms): 125 to 212 s each on 8 vCPUs (AMD EPYC, Intel Xeon).", "DD-RSH-CAM relaxation, with a search for lower states, in our DFT code, 8 runs (54 atoms): 57 to 893 s each on 8 vCPUs (AMD EPYC, Intel Xeon).", "DD-RSH-CAM band edges of the host in our DFT code (2 atoms): 6 s on 16 vCPUs (AMD EPYC).", "HSE06 single point of a reference in our DFT code, 2 runs (4 atoms): 9 s each on 8 vCPUs (AMD EPYC).", "r²SCAN single point, with a search for lower states, in our DFT code, 4 runs (54 atoms): 28 to 88 s each on 8 vCPUs (AMD EPYC).", "r²SCAN single point of a reference in our DFT code, 2 runs (4 atoms): 3 to 4 s each on 8 vCPUs (AMD EPYC, Intel Xeon)."]}